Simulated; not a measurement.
{"material": "VNi₃ on Ge(110)", "family": "metallic compounds on silicon and germanium", "design": {"semiconductor": "Ge", "face": "(110)", "contact": "VNi3"}, "name": "VNi₃ on Ge(110)", "semiconductor": "Ge", "semiconductor_face": "(110)", "contact": "VNi3", "contact_structure": "relaxed from COD 1537762", "contact_space_group": "I4/mmm", "spin": "none, so any magnetic order is left out", "terminating_element": null, "segregated_element": null, "method": "Periodic cells of alternating semiconductor and contact, each with two interfaces and its own orientation of the contact, which takes the strain. The learned potential PET-MAD chose each cell's endings and arrangement. Our DFT code then relaxed all but the semiconductor's middle in r²SCAN (PAW, 480 eV). A barrier joins r²SCAN's Fermi level to the bulk's HSE06 band edges through the electrostatic potential in that middle, with spin–orbit coupling in the valence edge. It and the interface energy are means of the cell's two interfaces. The interface energy is against the bulk semiconductor and the strained contact, whose strain energy is the learned potential's, at the chemical potentials given, which are in the middle of any range that is left free, and against the pure element for any added atoms. That with no reservoir has each cell at the potentials that favour it least, of those that the two crystals allow. A relaxation has settled once its forces are under 0.12 eV/Å and the next step promises under 0.03 eV, or once they are under 0.35 eV/Å and two steps have gained under 0.03 eV.", "check_against_measurements": {"summary": "This method failed its comparison with measurements on such contacts. Against published barriers of 12 compound contacts on Si and Ge, half of them sputtered nitrides and most with one reading, it was 0.30 eV off (root mean square). The difference between two contacts was 0.36 eV off, which is worse than the 0.26 eV of predicting none, and had the right sign in only 7 of 18 pairs that differ by 0.2 eV or more. Three of the nitrides, including the worst miss, had an amorphous layer at the interface, which the calculation lacks, but it fails without them too. SiGe and interface energies are unchecked. So these values are this method's, and aren't known to be a real contact's.", "properties": {}}, "known_limit": "In the comparison with measurements, six of the seven contacts on Ge whose electron barriers were calculated under 0.35 eV measure 0.49 to 0.60 eV. So a low calculated electron barrier on Ge, or a high one for holes, is probably not a real contact's.", "notes": ["every interface is clean and at 0 K; the search lets the outer 3 to 4 Å of each crystal mix, which for a reactive metal can take up most or all of the contact, as that may be only 11 Å thick", "the search is short and can miss the lowest arrangement, and the barriers have no image lowering or band bending", "the k-mesh is shifted to leave out the zone's centre, so states at a band's very edge aren't sampled; a negative barrier means that the Fermi level lies in the band, and its size is rough", "VASP supplied the band edges' small steps from the k-mesh to the true extrema, and the spin–orbit shift"], "caution": "Some of these results are doubtful; see the notes after them.", "electron_barrier_eV": 0.52, "hole_barrier_eV": 0.13, "hse06_band_gap_eV": 0.65, "interface_energy_J_per_m2": 0.52, "interface_energy_with_no_reservoir_J_per_m2": 0.72, "values_are": "means over the cells", "cells_without_a_result": 0, "barrier_standard_error_eV": 0.07, "barrier_standard_error_is": "from the 0.14 eV by which such a contact's cells usually scatter", "chemical_potentials_against_the_elements_eV": {"Ge": 0.0, "V": -0.45, "Ni": -0.15}, "cells": [{"contact_face": "(101)", "contact_strains_percent": [2.7, 0.0], "area_angstrom2": 113.9, "formula": "Ge129Ni103V32", "electron_barrier_eV": 0.51, "hole_barrier_eV": 0.14, "interface_energy_J_per_m2": 0.59, "k_mesh": [4, 2, 1], "largest_force_eV_per_angstrom": 0.041, "relaxation_settled": true, "thickest_mixed_layer_angstrom": 1.6, "contact_atoms": 135, "contact_atoms_over_3.6_angstrom_from_the_semiconductors": 70, "structure_from_the_learned_potential": {"lattice_angstrom": [[-8.027, 5.676, 0.0], [-4.013, -11.351, 0.0], [4.224, 1.212, 38.472]], "species": ["Ni", "Ni", "Ni", "Ni", "Ni", "Ni", "Ni", "Ni", "Ni", "Ni", "Ni", "Ni", "Ni", "Ni", "Ni", "Ni", "V", "V", "V", "V", "V", "V", "V", "V", "Ni", "Ni", "Ni", "Ni", "Ni", "Ni", "Ni", "Ni", "Ni", "Ni", "Ni", "Ni", "Ni", "Ni", "Ge", "Ni", "Ge", "Ge", "Ge", "Ge", "Ge", "Ge", "Ge", "Ge", "Ge", "Ge", "Ge", "Ge", "Ge", "Ge", "Ge", "Ge", "Ge", "Ge", "Ge", "Ge", "Ge", "Ge", "Ge", "Ge", "Ge", "Ge", "Ge", "Ge", "Ge", "Ge", "Ge", "Ge", "Ge", "Ge", "Ge", "Ge", "Ge", "Ge", "Ge", "Ge", "Ge", "Ge", "Ge", "Ge", "Ge", "Ge", "Ge", "Ge", "Ge", "Ge", "Ge", "Ge", "Ge", "Ge", "Ge", "Ge", "Ge", "Ge", "Ge", "Ge", "Ge", "Ge", "Ge", "Ge", "Ge", "Ge", "Ge", "Ge", "Ge", "Ge", "Ge", "Ge", "Ge", "Ge", "Ge", "Ge", "Ge", "Ge", "Ge", "Ge", "Ge", "Ge", "Ge", "Ge", "Ge", "Ge", "Ge", "Ge", "Ge", "Ge", "Ge", "Ge", "Ge", "Ge", "Ge", "Ge", "Ge", "Ge", "Ge", "Ge", "Ge", "Ge", "Ge", "Ge", "Ge", "Ge", "Ge", "Ge", "Ge", "Ge", "Ge", "Ge", "Ge", "Ge", "Ge", "Ge", "Ge", "Ge", "Ni", "Ni", "Ge", "Ge", "Ge", "Ge", "Ge", "Ge", "Ge", "Ge", "Ni", "Ni", "Ge", "Ni", "Ni", "Ni", "Ge", "Ni", "Ni", "Ni", "Ni", "Ni", "Ni", "Ni", "Ni", "Ni", "V", "V", "V", "V", "V", "V", "V", "V", "Ni", "Ni", "Ni", "Ni", "Ni", "Ni", "Ni", "Ni", "Ni", "Ni", "Ni", "Ni", "Ni", "Ni", "Ni", "Ni", "Ni", "Ni", "Ni", "Ni", "Ni", "Ni", "Ni", "Ni", "V", "V", "V", "V", "V", "V", "V", "V", "Ni", "Ni", "Ni", "Ni", "Ni", "Ni", "Ni", "Ni", "Ni", "Ni", "Ni", "Ni", "Ni", "Ni", "Ni", "Ni", "Ni", "Ni", "Ni", "Ni", "Ni", "Ni", "Ni", "Ni", "V", "V", "V", "V", "V", "V", "V", "V", "Ni", "Ni", "Ni", "Ni", "Ni", "Ni", "Ni", "Ni"], "cartesian_positions_angstrom": [[-1.713, 0.311, -16.093], [-6.726, -6.759, -16.065], [-8.735, 1.749, -16.075], [-4.243, -3.22, -16.067], [-5.226, 1.036, -16.071], [-3.224, -7.494, -16.053], [-10.239, -6.066, -16.013], [-7.75, -2.515, -16.011], [-8.277, 4.082, -15.329], [-4.756, 3.372, -15.32], [-7.301, -0.186, -15.322], [-2.764, -5.163, -15.317], [-3.788, -0.88, -15.318], [-5.286, -8.722, -15.302], [-6.29, -4.416, -15.278], [-9.797, -3.725, -15.257], [-2.351, -2.795, -14.64], [-3.273, 1.44, -14.63], [-4.807, -6.359, -14.565], [-6.823, 2.112, -14.573], [-8.335, -5.616, -14.548], [-3.859, -10.62, -14.545], [-5.829, -2.112, -14.528], [-9.415, -1.408, -14.504], [-6.822, -7.607, -13.774], [-8.916, 0.866, -13.775], [-1.893, -0.524, -13.757], [-4.33, -4.153, -13.747], [-5.456, 0.171, -13.74], [-3.473, -8.383, -13.712], [-6.348, 4.33, -13.65], [-7.901, -3.26, -13.587], [-8.562, 3.194, -13.04], [-4.675, 2.423, -12.978], [-9.998, -4.699, -12.958], [-6.436, -5.351, -12.975], [-3.949, -1.856, -12.963], [-2.925, -6.102, -12.823], [-7.48, -0.788, -12.764], [-5.608, -9.563, -12.664], [-3.562, 0.346, -12.321], [-2.44, -3.709, -12.279], [-8.054, 5.339, -12.252], [-8.425, -6.683, -12.231], [-5.859, -3.177, -12.191], [-4.995, -7.321, -12.151], [-9.763, -2.524, -12.109], [-6.736, 2.284, -12.037], [-5.954, -9.65, -10.188], [-7.97, -0.241, -10.193], [-4.105, -5.925, -10.13], [-10.006, -4.085, -10.078], [-2.03, -4.548, -10.045], [-5.99, -4.326, -10.025], [-8.086, -5.627, -10.028], [-4.026, -11.139, -9.894], [-3.937, 0.2, -9.903], [-6.113, 1.356, -9.855], [-1.999, -2.925, -8.112], [-5.991, -2.856, -8.039], [-3.97, -1.447, -8.057], [-8.071, 4.269, -8.042], [-8.05, -7.07, -8.031], [-7.996, -1.446, -8.036], [-6.037, -8.473, -8.022], [-10.015, -2.804, -7.99], [-4.023, -7.119, -7.994], [-6.064, 2.893, -7.98], [-6.02, -4.257, -6.02], [-6.02, 1.419, -6.02], [-2.007, -4.257, -6.02], [-2.007, 1.419, -6.02], [-10.033, -4.257, -6.02], [-4.013, 0.0, -6.02], [-8.027, -5.676, -6.02], [0.0, 0.0, -6.02], [-4.013, -5.676, -6.02], [-8.027, 0.0, -6.02], [-4.013, -1.419, -4.013], [-8.027, -7.095, -4.013], [-8.027, 4.257, -4.013], [-4.013, -7.095, -4.013], [-8.027, -1.419, -4.013], [-6.02, -8.514, -4.013], [-6.02, -2.838, -4.013], [-10.033, -2.838, -4.013], [-2.007, -2.838, -4.013], [-6.02, 2.838, -4.013], [-2.007, 1.419, -2.007], [-6.02, -4.257, -2.007], [-10.033, -4.257, -2.007], [-2.007, -4.257, -2.007], [-6.02, 1.419, -2.007], [-4.013, -5.676, -2.007], [-4.013, 0.0, -2.007], [-8.027, 0.0, -2.007], [0.0, 0.0, -2.007], [-8.027, -5.676, -2.007], [-4.013, -7.095, 0.0], [-4.013, -1.419, 0.0], [-8.027, -1.419, 0.0], [-8.027, 4.257, 0.0], [-8.027, -7.095, 0.0], [-2.007, -2.838, 0.0], [-6.02, -8.514, 0.0], [-6.02, 2.838, 0.0], [-10.033, -2.838, 0.0], [-6.02, -2.838, 0.0], [-2.007, -4.257, 2.007], [-2.007, 1.419, 2.007], [-6.02, 1.419, 2.007], [-10.033, -4.257, 2.007], [-6.02, -4.257, 2.007], [0.0, 0.0, 2.007], [-4.013, -5.676, 2.007], [-8.027, -5.676, 2.007], [-8.027, 0.0, 2.007], [-4.013, 0.0, 2.007], [-8.027, 4.257, 4.013], [-4.013, -7.095, 4.013], [-8.027, -7.095, 4.013], [-8.027, -1.419, 4.013], [-4.013, -1.419, 4.013], [-10.033, -2.838, 4.013], [-2.007, -2.838, 4.013], [-6.02, -2.838, 4.013], [-6.02, 2.838, 4.013], [-6.02, -8.514, 4.013], [-10.033, -4.257, 6.02], [-2.007, -4.257, 6.02], [-6.02, -4.257, 6.02], [-6.02, 1.419, 6.02], [-2.007, 1.419, 6.02], [-8.027, 0.0, 6.02], [0.0, 0.0, 6.02], [-4.013, 0.0, 6.02], [-8.027, -5.676, 6.02], [-4.013, -5.676, 6.02], [-6.024, -8.445, 7.926], [-7.988, -1.456, 7.982], [-3.993, -7.134, 7.98], [-8.058, -7.085, 8.02], [-10.0, -2.856, 8.037], [-6.005, -2.871, 8.041], [-6.055, 2.863, 8.069], [-4.024, -1.422, 8.077], [-8.049, 4.318, 8.107], [-2.011, -2.864, 8.12], [-6.093, -9.823, 9.882], [-4.057, 0.132, 10.0], [-7.906, -0.103, 10.005], [-2.01, -4.525, 10.013], [-6.004, -4.328, 10.043], [-4.078, -5.879, 10.067], [-8.031, -5.728, 10.076], [-9.925, -4.154, 10.13], [-3.963, -11.221, 10.158], [-6.045, 1.653, 10.258], [-7.275, -1.646, 11.616], [-5.117, -9.617, 11.886], [-4.594, -7.429, 12.049], [-7.839, 4.289, 12.154], [-9.234, -2.819, 12.23], [-8.347, -7.004, 12.221], [-3.411, -0.659, 12.276], [-5.804, -3.522, 12.384], [-2.246, -4.23, 12.432], [-6.807, 0.49, 12.529], [-6.113, 2.753, 12.602], [-8.954, -0.595, 13.12], [-2.99, 2.018, 13.117], [-7.846, -4.871, 13.131], [-4.318, -5.501, 13.183], [-1.798, -2.092, 13.19], [-11.341, -4.428, 13.216], [-5.416, -1.368, 13.244], [-6.412, -6.919, 13.761], [-2.908, -7.635, 13.811], [-9.967, -6.255, 13.809], [-1.439, 0.193, 13.894], [-8.363, 1.669, 13.915], [-3.908, -3.254, 13.91], [-4.885, 0.902, 13.935], [-7.447, -2.602, 13.95], [-4.984, -8.809, 14.707], [-9.422, -3.894, 14.714], [-8.542, -8.114, 14.707], [-7.951, 3.898, 14.733], [-5.993, -4.604, 14.725], [-2.444, -5.311, 14.749], [-3.475, -1.056, 14.805], [-7.017, -0.363, 14.873], [-4.526, -6.533, 15.432], [-6.509, 1.995, 15.462], [-8.046, -5.828, 15.44], [-9.06, -1.561, 15.498], [-2.004, -2.987, 15.505], [-11.548, -5.123, 15.508], [-3.015, 1.286, 15.517], [-5.532, -2.282, 15.546], [-6.59, -7.728, 16.176], [-3.08, -8.451, 16.191], [-1.548, -0.644, 16.227], [-10.092, -7.025, 16.219], [-4.075, -4.195, 16.231], [-7.588, -3.485, 16.25], [-5.073, 0.066, 16.269], [-8.591, 0.784, 16.267], [-5.129, -9.672, 16.994], [-2.635, -6.14, 17.012], [-8.132, 3.093, 17.013], [-9.642, -4.716, 17.001], [-7.146, -1.18, 17.068], [-4.63, 2.393, 17.001], [-6.135, -5.434, 16.994], [-3.62, -1.886, 17.041], [-4.687, -7.374, 17.755], [-2.187, -3.829, 17.801], [-7.702, 5.397, 17.804], [-9.217, -2.411, 17.792], [-6.689, 1.15, 17.794], [-8.192, -6.657, 17.768], [-5.682, -3.133, 17.814], [-3.176, 0.426, 17.805], [-6.748, -8.609, 18.534], [-4.244, -5.071, 18.555], [-1.732, -1.523, 18.563], [-11.266, -3.645, 18.539], [-8.764, -0.103, 18.572], [-6.243, 3.452, 18.555], [-7.746, -4.359, 18.554], [-5.242, -0.821, 18.581], [-1.29, 0.802, 19.321], [-2.796, -7.002, 19.316], [-8.307, 2.218, 19.329], [-9.81, -5.579, 19.311], [-7.304, -2.048, 19.351], [-4.794, 1.507, 19.325], [-6.297, -6.296, 19.312], [-3.792, -2.753, 19.345], [-4.852, -8.228, 20.073], [-2.348, -4.683, 20.098], [-7.864, 4.539, 20.089], [-9.364, -3.268, 20.084], [-6.858, 0.279, 20.098], [-8.353, -7.519, 20.077], [-5.849, -3.986, 20.112], [-3.346, -0.433, 20.108], [-4.408, -5.922, 20.868], [-1.91, -2.378, 20.881], [-11.441, -4.506, 20.845], [-8.925, -0.965, 20.866], [-6.407, 2.58, 20.861], [-7.897, -5.222, 20.855], [-5.406, -1.676, 20.889], [-2.905, 1.88, 20.852], [-6.458, -7.164, 21.632], [-3.963, -3.61, 21.655], [-1.46, -0.073, 21.644], [-2.954, -7.868, 21.609], [-8.478, 1.35, 21.64], [-9.978, -6.45, 21.604], [-7.463, -2.92, 21.65], [-4.965, 0.627, 21.651]]}, "structure_relaxed_in_r2scan": {"lattice_angstrom": [[-8.027, 5.676, 0.0], [-4.013, -11.351, 0.0], [4.227, 1.235, 38.47]], "species": ["Ni", "Ni", "Ni", "Ni", "Ni", "Ni", "Ni", "Ni", "Ni", "Ni", "Ni", "Ni", "Ni", "Ni", "Ni", "Ni", "V", "V", "V", "V", "V", "V", "V", "V", "Ni", "Ni", "Ni", "Ni", "Ni", "Ni", "Ni", "Ni", "Ni", "Ni", "Ni", "Ni", "Ni", "Ni", "Ge", "Ni", "Ge", "Ge", "Ge", "Ge", "Ge", "Ge", "Ge", "Ge", "Ge", "Ge", "Ge", "Ge", "Ge", "Ge", "Ge", "Ge", "Ge", "Ge", "Ge", "Ge", "Ge", "Ge", "Ge", "Ge", "Ge", "Ge", "Ge", "Ge", "Ge", "Ge", "Ge", "Ge", "Ge", "Ge", "Ge", "Ge", "Ge", "Ge", "Ge", "Ge", "Ge", "Ge", "Ge", "Ge", "Ge", "Ge", "Ge", "Ge", "Ge", "Ge", "Ge", "Ge", "Ge", "Ge", "Ge", "Ge", "Ge", "Ge", "Ge", "Ge", "Ge", "Ge", "Ge", "Ge", "Ge", "Ge", "Ge", "Ge", "Ge", "Ge", "Ge", "Ge", "Ge", "Ge", "Ge", "Ge", "Ge", "Ge", "Ge", "Ge", "Ge", "Ge", "Ge", "Ge", "Ge", "Ge", "Ge", "Ge", "Ge", "Ge", "Ge", "Ge", "Ge", "Ge", "Ge", "Ge", "Ge", "Ge", "Ge", "Ge", "Ge", "Ge", "Ge", "Ge", "Ge", "Ge", "Ge", "Ge", "Ge", "Ge", "Ge", "Ge", "Ge", "Ge", "Ge", "Ge", "Ge", "Ge", "Ni", "Ni", "Ge", "Ge", "Ge", "Ge", "Ge", "Ge", "Ge", "Ge", "Ni", "Ni", "Ge", "Ni", "Ni", "Ni", "Ge", "Ni", "Ni", "Ni", "Ni", "Ni", "Ni", "Ni", "Ni", "Ni", "V", "V", "V", "V", "V", "V", "V", "V", "Ni", "Ni", "Ni", "Ni", "Ni", "Ni", "Ni", "Ni", "Ni", "Ni", "Ni", "Ni", "Ni", "Ni", "Ni", "Ni", "Ni", "Ni", "Ni", "Ni", "Ni", "Ni", "Ni", "Ni", "V", "V", "V", "V", "V", "V", "V", "V", "Ni", "Ni", "Ni", "Ni", "Ni", "Ni", "Ni", "Ni", "Ni", "Ni", "Ni", "Ni", "Ni", "Ni", "Ni", "Ni", "Ni", "Ni", "Ni", "Ni", "Ni", "Ni", "Ni", "Ni", "V", "V", "V", "V", "V", "V", "V", "V", "Ni", "Ni", "Ni", "Ni", "Ni", "Ni", "Ni", "Ni"], "cartesian_positions_angstrom": [[-1.706, 0.295, -16.091], [-6.727, -6.766, -16.068], [-8.725, 1.74, -16.071], [-4.242, -3.23, -16.063], [-5.218, 1.03, -16.062], [-3.214, -7.502, -16.059], [-10.229, -6.081, -16.005], [-7.742, -2.525, -16.013], [-8.272, 4.077, -15.318], [-4.746, 3.371, -15.309], [-7.294, -0.186, -15.303], [-2.756, -5.169, -15.313], [-3.782, -0.887, -15.298], [-5.283, -8.728, -15.29], [-6.286, -4.423, -15.273], [-9.791, -3.731, -15.246], [-2.357, -2.804, -14.637], [-3.254, 1.424, -14.624], [-4.81, -6.373, -14.569], [-6.818, 2.109, -14.57], [-8.324, -5.615, -14.553], [-3.854, -10.619, -14.552], [-5.824, -2.119, -14.532], [-9.414, -1.416, -14.515], [-6.82, -7.604, -13.764], [-8.908, 0.859, -13.774], [-1.883, -0.534, -13.737], [-4.32, -4.162, -13.741], [-5.457, 0.171, -13.732], [-3.468, -8.384, -13.71], [-6.331, 4.322, -13.64], [-7.893, -3.274, -13.586], [-8.53, 3.193, -13.05], [-4.668, 2.426, -13.001], [-10.001, -4.694, -12.945], [-6.407, -5.353, -12.976], [-3.954, -1.86, -12.964], [-2.904, -6.096, -12.879], [-7.495, -0.842, -12.753], [-5.59, -9.555, -12.659], [-3.564, 0.351, -12.301], [-2.409, -3.689, -12.274], [-8.036, 5.366, -12.258], [-8.41, -6.642, -12.232], [-5.84, -3.189, -12.181], [-4.964, -7.289, -12.138], [-9.77, -2.506, -12.098], [-6.71, 2.321, -12.027], [-5.936, -9.626, -10.169], [-7.974, -0.25, -10.197], [-4.134, -5.937, -10.087], [-10.006, -4.086, -10.07], [-2.05, -4.562, -10.05], [-6.008, -4.322, -10.01], [-8.099, -5.641, -10.007], [-4.028, -11.142, -9.895], [-3.924, 0.239, -9.888], [-6.119, 1.364, -9.861], [-2.012, -2.926, -8.108], [-6.004, -2.851, -8.031], [-3.982, -1.439, -8.067], [-8.068, 4.262, -8.038], [-8.049, -7.081, -8.011], [-8.008, -1.447, -8.028], [-6.033, -8.474, -8.006], [-10.023, -2.807, -7.982], [-4.028, -7.124, -7.96], [-6.063, 2.888, -7.976], [-6.02, -4.257, -6.02], [-6.02, 1.419, -6.02], [-2.007, -4.257, -6.02], [-2.007, 1.419, -6.02], [-10.033, -4.257, -6.02], [-4.013, 0.0, -6.02], [-8.027, -5.676, -6.02], [0.0, 0.0, -6.02], [-4.013, -5.676, -6.02], [-8.027, 0.0, -6.02], [-4.013, -1.419, -4.013], [-8.027, -7.095, -4.013], [-8.027, 4.257, -4.013], [-4.013, -7.095, -4.013], [-8.027, -1.419, -4.013], [-6.02, -8.514, -4.013], [-6.02, -2.838, -4.013], [-10.033, -2.838, -4.013], [-2.007, -2.838, -4.013], [-6.02, 2.838, -4.013], [-2.007, 1.419, -2.007], [-6.02, -4.257, -2.007], [-10.033, -4.257, -2.007], [-2.007, -4.257, -2.007], [-6.02, 1.419, -2.007], [-4.013, -5.676, -2.007], [-4.013, 0.0, -2.007], [-8.027, 0.0, -2.007], [0.0, 0.0, -2.007], [-8.027, -5.676, -2.007], [-4.013, -7.095, 0.0], [-4.013, -1.419, 0.0], [-8.027, -1.419, 0.0], [-8.027, 4.257, 0.0], [-8.027, -7.095, 0.0], [-2.007, -2.838, 0.0], [-6.02, -8.514, 0.0], [-6.02, 2.838, 0.0], [-10.033, -2.838, 0.0], [-6.02, -2.838, 0.0], [-2.007, -4.257, 2.007], [-2.007, 1.419, 2.007], [-6.02, 1.419, 2.007], [-10.033, -4.257, 2.007], [-6.02, -4.257, 2.007], [0.0, 0.0, 2.007], [-4.013, -5.676, 2.007], [-8.027, -5.676, 2.007], [-8.027, 0.0, 2.007], [-4.013, 0.0, 2.007], [-8.027, 4.257, 4.013], [-4.013, -7.095, 4.013], [-8.027, -7.095, 4.013], [-8.027, -1.419, 4.013], [-4.013, -1.419, 4.013], [-10.033, -2.838, 4.013], [-2.007, -2.838, 4.013], [-6.02, -2.838, 4.013], [-6.02, 2.838, 4.013], [-6.02, -8.514, 4.013], [-10.033, -4.257, 6.02], [-2.007, -4.257, 6.02], [-6.02, -4.257, 6.02], [-6.02, 1.419, 6.02], [-2.007, 1.419, 6.02], [-8.027, 0.0, 6.02], [0.0, 0.0, 6.02], [-4.013, 0.0, 6.02], [-8.027, -5.676, 6.02], [-4.013, -5.676, 6.02], [-6.028, -8.456, 7.933], [-8.002, -1.457, 7.967], [-4.007, -7.133, 7.97], [-8.054, -7.086, 8.021], [-10.017, -2.849, 8.029], [-6.014, -2.863, 8.022], [-6.06, 2.871, 8.056], [-4.028, -1.423, 8.069], [-8.065, 4.308, 8.091], [-2.025, -2.868, 8.114], [-6.108, -9.827, 9.9], [-4.065, 0.123, 10.005], [-7.937, -0.13, 10.007], [-2.022, -4.527, 10.007], [-6.026, -4.301, 10.029], [-4.106, -5.853, 10.036], [-8.041, -5.719, 10.072], [-9.947, -4.161, 10.118], [-3.97, -11.243, 10.158], [-6.067, 1.639, 10.23], [-7.265, -1.643, 11.639], [-5.094, -9.617, 11.883], [-4.562, -7.434, 12.01], [-7.809, 4.286, 12.162], [-9.217, -2.839, 12.207], [-8.344, -7.026, 12.201], [-3.437, -0.68, 12.289], [-5.804, -3.533, 12.39], [-2.228, -4.24, 12.43], [-6.797, 0.479, 12.513], [-6.097, 2.739, 12.558], [-8.965, -0.597, 13.111], [-2.989, 2.032, 13.074], [-7.84, -4.896, 13.118], [-4.319, -5.513, 13.161], [-1.78, -2.092, 13.198], [-11.338, -4.42, 13.222], [-5.429, -1.369, 13.281], [-6.407, -6.926, 13.748], [-2.902, -7.638, 13.791], [-9.957, -6.258, 13.785], [-1.47, 0.198, 13.884], [-8.346, 1.658, 13.906], [-3.898, -3.249, 13.875], [-4.878, 0.899, 13.93], [-7.45, -2.628, 13.944], [-4.99, -8.818, 14.712], [-9.403, -3.896, 14.722], [-8.535, -8.118, 14.701], [-7.945, 3.897, 14.744], [-5.979, -4.619, 14.726], [-2.44, -5.321, 14.744], [-3.461, -1.066, 14.81], [-7.02, -0.362, 14.865], [-4.518, -6.544, 15.418], [-6.497, 1.992, 15.441], [-8.042, -5.832, 15.42], [-9.058, -1.566, 15.479], [-2.002, -2.995, 15.49], [-11.548, -5.131, 15.499], [-3.015, 1.277, 15.51], [-5.529, -2.3, 15.531], [-6.59, -7.727, 16.175], [-3.077, -8.457, 16.187], [-1.541, -0.644, 16.218], [-10.083, -7.024, 16.213], [-4.074, -4.193, 16.221], [-7.58, -3.498, 16.246], [-5.076, 0.055, 16.262], [-8.593, 0.78, 16.265], [-5.128, -9.666, 16.986], [-2.63, -6.138, 17.0], [-8.127, 3.095, 17.0], [-9.637, -4.715, 16.992], [-7.141, -1.177, 17.049], [-4.624, 2.401, 16.989], [-6.128, -5.436, 16.983], [-3.617, -1.887, 17.029], [-4.677, -7.374, 17.76], [-2.182, -3.833, 17.802], [-7.697, 5.394, 17.804], [-9.211, -2.41, 17.791], [-6.682, 1.15, 17.79], [-8.188, -6.656, 17.772], [-5.68, -3.136, 17.817], [-3.177, 0.429, 17.809], [-6.742, -8.606, 18.535], [-4.24, -5.066, 18.552], [-1.728, -1.519, 18.558], [-11.263, -3.644, 18.537], [-8.761, -0.103, 18.572], [-6.24, 3.457, 18.554], [-7.74, -4.358, 18.554], [-5.239, -0.82, 18.578], [-1.284, 0.804, 19.325], [-2.793, -6.999, 19.314], [-8.304, 2.225, 19.323], [-9.804, -5.574, 19.311], [-7.3, -2.042, 19.348], [-4.788, 1.514, 19.324], [-6.291, -6.292, 19.308], [-3.788, -2.746, 19.34], [-4.847, -8.221, 20.072], [-2.344, -4.675, 20.093], [-7.86, 4.546, 20.089], [-9.359, -3.259, 20.08], [-6.851, 0.29, 20.091], [-8.345, -7.51, 20.076], [-5.846, -3.979, 20.111], [-3.342, -0.428, 20.105], [-4.401, -5.912, 20.858], [-1.904, -2.367, 20.871], [-11.433, -4.495, 20.845], [-8.916, -0.956, 20.862], [-6.401, 2.592, 20.853], [-7.891, -5.21, 20.852], [-5.399, -1.665, 20.884], [-2.898, 1.89, 20.849], [-6.45, -7.154, 21.64], [-3.958, -3.598, 21.656], [-1.457, -0.066, 21.655], [-2.948, -7.862, 21.618], [-8.474, 1.359, 21.642], [-9.974, -6.442, 21.613], [-7.459, -2.911, 21.655], [-4.96, 0.633, 21.656]]}}, {"contact_face": "(110)", "contact_strains_percent": [-0.4, -2.5], "area_angstrom2": 68.3, "formula": "Ge78Ni69V20", "electron_barrier_eV": 0.63, "hole_barrier_eV": 0.02, "interface_energy_J_per_m2": 0.6, "rough_electron_barriers_at_the_semiconductors_upper_and_lower_faces_from_the_field_in_its_middle_eV": [0.73, 0.52], "k_mesh": [4, 4, 1], "largest_force_eV_per_angstrom": 0.046, "relaxation_settled": true, "thickest_mixed_layer_angstrom": 1.6, "contact_atoms": 89, "contact_atoms_over_3.6_angstrom_from_the_semiconductors": 50, "structure_from_the_learned_potential": {"lattice_angstrom": [[4.013, 5.676, 0.0], [-8.027, 5.676, 0.0], [-4.279, 1.895, 39.409]], "species": ["Ni", "Ni", "Ni", "Ni", "Ni", "Ni", "Ni", "Ni", "V", "V", "V", "Ni", "Ni", "Ni", "V", "Ni", "Ni", "Ni", "Ni", "Ni", "Ni", "Ni", "Ni", "Ge", "Ge", "Ge", "Ge", "Ni", "Ge", "Ni", "Ge", "Ge", "Ge", "Ge", "Ge", "Ge", "Ge", "Ge", "Ge", "Ge", "Ge", "Ge", "Ge", "Ge", "Ge", "Ge", "Ge", "Ge", "Ge", "Ge", "Ge", "Ge", "Ge", "Ge", "Ge", "Ge", "Ge", "Ge", "Ge", "Ge", "Ge", "Ge", "Ge", "Ge", "Ge", "Ge", "Ge", "Ge", "Ge", "Ge", "Ge", "Ge", "Ge", "Ge", "Ge", "Ge", "Ge", "Ge", "Ge", "Ge", "Ge", "Ge", "Ge", "Ge", "Ge", "Ge", "Ge", "Ge", "Ge", "Ge", "Ge", "Ge", "Ge", "Ge", "Ge", "Ge", "Ge", "Ni", "Ni", "Ge", "Ge", "Ge", "Ge", "Ge", "Ni", "Ni", "Ge", "Ni", "Ni", "Ni", "Ni", "Ni", "Ni", "Ni", "Ni", "V", "V", "V", "V", "Ni", "Ni", "Ni", "Ni", "Ni", "Ni", "Ni", "Ni", "V", "V", "V", "V", "Ni", "Ni", "Ni", "Ni", "Ni", "Ni", "Ni", "Ni", "Ni", "Ni", "Ni", "Ni", "V", "V", "V", "V", "Ni", "Ni", "Ni", "Ni", "Ni", "Ni", "Ni", "Ni", "Ni", "Ni", "Ni", "Ni", "V", "V", "V", "V", "Ni", "Ni", "Ni", "Ni"], "cartesian_positions_angstrom": [[-4.134, 4.767, -16.031], [-6.13, 6.187, -16.02], [-4.121, 9.04, -16.009], [-0.111, 6.2, -16.005], [-0.115, 1.935, -15.992], [1.897, 4.781, -15.99], [-2.104, 7.625, -15.997], [-2.127, 3.349, -15.987], [-2.113, 5.429, -14.826], [1.87, 6.916, -14.811], [-6.122, 8.312, -14.804], [-4.113, 6.9, -14.779], [-4.13, 11.172, -14.756], [-0.085, 4.041, -14.741], [-2.12, 9.783, -14.727], [-0.153, 8.347, -14.634], [-4.111, 4.875, -13.576], [-6.091, 6.229, -13.532], [-0.125, 6.156, -13.517], [-4.144, 8.939, -13.507], [-2.095, 3.444, -13.445], [1.952, 4.811, -13.392], [-0.134, 1.907, -13.383], [-2.219, 7.449, -13.362], [-3.81, 10.884, -12.326], [1.734, 7.096, -12.293], [-0.108, 4.145, -12.234], [-1.908, 9.397, -12.202], [-6.012, 8.227, -12.191], [-2.076, 5.548, -11.814], [-3.683, 3.742, -11.64], [-1.893, 7.586, -10.444], [-3.837, 5.82, -10.085], [-0.22, 5.573, -10.054], [-5.949, 7.141, -9.995], [-7.954, 5.697, -9.927], [1.918, 6.85, -9.897], [-1.941, 8.488, -8.089], [-3.993, 4.339, -8.069], [-2.082, 2.81, -8.037], [2.016, 2.885, -8.009], [-0.084, 4.212, -8.017], [-3.947, 9.891, -7.996], [-2.007, 7.095, -6.02], [-6.02, 7.095, -6.02], [2.007, 7.095, -6.02], [-4.013, 5.676, -6.02], [-8.027, 5.676, -6.02], [0.0, 5.676, -6.02], [-4.013, 4.257, -4.013], [-4.013, 9.932, -4.013], [0.0, 4.257, -4.013], [-2.007, 8.514, -4.013], [-6.02, 8.514, -4.013], [-2.007, 2.838, -4.013], [-2.007, 7.095, -2.007], [-6.02, 7.095, -2.007], [2.007, 7.095, -2.007], [-4.013, 5.676, -2.007], [-8.027, 5.676, -2.007], [0.0, 5.676, -2.007], [-4.013, 4.257, 0.0], [-4.013, 9.932, 0.0], [0.0, 4.257, 0.0], [-2.007, 8.514, 0.0], [-6.02, 8.514, 0.0], [-2.007, 2.838, 0.0], [-2.007, 7.095, 2.007], [-6.02, 7.095, 2.007], [2.007, 7.095, 2.007], [-4.013, 5.676, 2.007], [-8.027, 5.676, 2.007], [0.0, 5.676, 2.007], [-4.013, 4.257, 4.013], [-4.013, 9.932, 4.013], [0.0, 4.257, 4.013], [-2.007, 8.514, 4.013], [-6.02, 8.514, 4.013], [-2.007, 2.838, 4.013], [-2.007, 7.095, 6.02], [-6.02, 7.095, 6.02], [2.007, 7.095, 6.02], [-4.013, 5.676, 6.02], [-8.027, 5.676, 6.02], [0.0, 5.676, 6.02], [-4.065, 9.834, 7.954], [1.905, 2.857, 7.983], [-1.964, 8.523, 8.02], [-3.961, 4.242, 8.029], [-1.981, 2.808, 8.092], [-0.036, 4.343, 8.1], [-6.084, 6.944, 9.818], [3.898, 5.593, 9.888], [-3.938, 5.831, 9.903], [-1.881, 7.149, 10.045], [-1.635, 1.836, 10.373], [-0.116, 5.338, 10.419], [-0.508, 3.342, 11.895], [1.475, 6.043, 12.015], [-6.55, 7.62, 12.087], [-2.153, 8.541, 12.114], [-4.402, 10.253, 12.151], [-4.089, 5.664, 12.332], [-2.411, 2.452, 13.187], [-4.377, 8.056, 13.283], [-6.348, 5.283, 13.3], [-0.416, 5.284, 13.3], [-0.388, 1.02, 13.337], [1.647, 3.896, 13.367], [-4.42, 3.731, 13.474], [-2.359, 6.653, 13.531], [-0.434, 3.162, 14.535], [-0.314, 7.328, 14.613], [-4.357, 10.223, 14.619], [-4.415, 5.967, 14.7], [-6.418, 7.383, 14.678], [-2.393, 8.795, 14.726], [-2.458, 4.556, 14.726], [1.701, 5.946, 14.718], [1.626, 3.83, 15.881], [-4.398, 8.095, 15.897], [-0.368, 1.014, 15.896], [-2.378, 2.413, 15.911], [-0.377, 5.242, 15.909], [-6.403, 5.254, 15.916], [-4.404, 3.812, 15.948], [-2.382, 6.674, 15.964], [-4.395, 10.219, 17.129], [-4.391, 5.959, 17.168], [-0.372, 7.37, 17.15], [-0.376, 3.128, 17.123], [-6.397, 7.384, 17.151], [-2.393, 8.798, 17.178], [-2.382, 4.536, 17.168], [1.629, 5.959, 17.157], [-6.401, 5.252, 18.414], [-2.384, 6.668, 18.435], [-2.382, 2.412, 18.412], [1.63, 3.833, 18.397], [-0.377, 0.996, 18.4], [-4.393, 8.09, 18.41], [-4.392, 3.83, 18.427], [-0.377, 5.25, 18.413], [1.629, 5.96, 19.66], [-6.401, 7.38, 19.649], [-2.387, 8.8, 19.669], [-2.386, 4.54, 19.668], [-0.376, 3.123, 19.649], [-4.393, 10.218, 19.654], [-4.396, 5.961, 19.671], [-0.376, 7.379, 19.664], [-0.378, 0.994, 20.897], [-4.392, 8.091, 20.907], [-4.392, 3.833, 20.917], [-0.378, 5.252, 20.905], [-2.381, 2.413, 20.905], [1.632, 3.834, 20.899], [-6.402, 5.251, 20.915], [-2.386, 6.67, 20.918], [-0.377, 7.378, 22.173], [-0.369, 3.131, 22.171], [-4.399, 10.214, 22.193], [-4.393, 5.963, 22.186], [-2.384, 4.543, 22.156], [1.627, 5.955, 22.152], [-6.399, 7.384, 22.146], [-2.387, 8.799, 22.157]]}, "structure_relaxed_in_r2scan": {"lattice_angstrom": [[4.013, 5.676, 0.0], [-8.027, 5.676, 0.0], [-4.286, 1.889, 39.419]], "species": ["Ni", "Ni", "Ni", "Ni", "Ni", "Ni", "Ni", "Ni", "V", "V", "V", "Ni", "Ni", "Ni", "V", "Ni", "Ni", "Ni", "Ni", "Ni", "Ni", "Ni", "Ni", "Ge", "Ge", "Ge", "Ge", "Ni", "Ge", "Ni", "Ge", "Ge", "Ge", "Ge", "Ge", "Ge", "Ge", "Ge", "Ge", "Ge", "Ge", "Ge", "Ge", "Ge", "Ge", "Ge", "Ge", "Ge", "Ge", "Ge", "Ge", "Ge", "Ge", "Ge", "Ge", "Ge", "Ge", "Ge", "Ge", "Ge", "Ge", "Ge", "Ge", "Ge", "Ge", "Ge", "Ge", "Ge", "Ge", "Ge", "Ge", "Ge", "Ge", "Ge", "Ge", "Ge", "Ge", "Ge", "Ge", "Ge", "Ge", "Ge", "Ge", "Ge", "Ge", "Ge", "Ge", "Ge", "Ge", "Ge", "Ge", "Ge", "Ge", "Ge", "Ge", "Ge", "Ge", "Ni", "Ni", "Ge", "Ge", "Ge", "Ge", "Ge", "Ni", "Ni", "Ge", "Ni", "Ni", "Ni", "Ni", "Ni", "Ni", "Ni", "Ni", "V", "V", "V", "V", "Ni", "Ni", "Ni", "Ni", "Ni", "Ni", "Ni", "Ni", "V", "V", "V", "V", "Ni", "Ni", "Ni", "Ni", "Ni", "Ni", "Ni", "Ni", "Ni", "Ni", "Ni", "Ni", "V", "V", "V", "V", "Ni", "Ni", "Ni", "Ni", "Ni", "Ni", "Ni", "Ni", "Ni", "Ni", "Ni", "Ni", "V", "V", "V", "V", "Ni", "Ni", "Ni", "Ni"], "cartesian_positions_angstrom": [[-4.129, 4.767, -16.033], [-6.122, 6.193, -16.018], [-4.115, 9.043, -16.015], [-0.106, 6.202, -16.006], [-0.107, 1.945, -15.999], [1.903, 4.787, -15.992], [-2.096, 7.63, -15.99], [-2.128, 3.345, -15.989], [-2.107, 5.426, -14.817], [1.884, 6.914, -14.794], [-6.123, 8.32, -14.789], [-4.114, 6.904, -14.782], [-4.126, 11.182, -14.766], [-0.087, 4.038, -14.745], [-2.11, 9.788, -14.715], [-0.137, 8.353, -14.631], [-4.13, 4.88, -13.57], [-6.084, 6.246, -13.529], [-0.125, 6.175, -13.521], [-4.128, 8.941, -13.513], [-2.098, 3.452, -13.43], [1.961, 4.82, -13.385], [-0.139, 1.908, -13.362], [-2.213, 7.462, -13.374], [-3.806, 10.89, -12.337], [1.738, 7.107, -12.259], [-0.097, 4.151, -12.237], [-1.894, 9.357, -12.14], [-5.993, 8.232, -12.187], [-2.057, 5.584, -11.787], [-3.667, 3.777, -11.64], [-1.915, 7.575, -10.396], [-3.838, 5.854, -10.044], [-0.234, 5.569, -10.017], [-5.953, 7.153, -9.982], [-7.954, 5.706, -9.931], [1.894, 6.818, -9.867], [-1.943, 8.505, -8.062], [-3.98, 4.335, -8.064], [-2.08, 2.797, -8.033], [2.019, 2.889, -7.997], [-0.086, 4.202, -7.998], [-3.952, 9.899, -8.0], [-2.007, 7.095, -6.02], [-6.02, 7.095, -6.02], [2.007, 7.095, -6.02], [-4.013, 5.676, -6.02], [-8.027, 5.676, -6.02], [0.0, 5.676, -6.02], [-4.013, 4.257, -4.013], [-4.013, 9.932, -4.013], [0.0, 4.257, -4.013], [-2.007, 8.514, -4.013], [-6.02, 8.514, -4.013], [-2.007, 2.838, -4.013], [-2.007, 7.095, -2.007], [-6.02, 7.095, -2.007], [2.007, 7.095, -2.007], [-4.013, 5.676, -2.007], [-8.027, 5.676, -2.007], [0.0, 5.676, -2.007], [-4.013, 4.257, 0.0], [-4.013, 9.932, 0.0], [0.0, 4.257, 0.0], [-2.007, 8.514, 0.0], [-6.02, 8.514, 0.0], [-2.007, 2.838, 0.0], [-2.007, 7.095, 2.007], [-6.02, 7.095, 2.007], [2.007, 7.095, 2.007], [-4.013, 5.676, 2.007], [-8.027, 5.676, 2.007], [0.0, 5.676, 2.007], [-4.013, 4.257, 4.013], [-4.013, 9.932, 4.013], [0.0, 4.257, 4.013], [-2.007, 8.514, 4.013], [-6.02, 8.514, 4.013], [-2.007, 2.838, 4.013], [-2.007, 7.095, 6.02], [-6.02, 7.095, 6.02], [2.007, 7.095, 6.02], [-4.013, 5.676, 6.02], [-8.027, 5.676, 6.02], [0.0, 5.676, 6.02], [-4.064, 9.839, 7.953], [1.905, 2.856, 7.967], [-1.965, 8.53, 8.006], [-3.969, 4.252, 8.023], [-1.995, 2.817, 8.078], [-0.036, 4.334, 8.084], [-6.082, 6.952, 9.804], [3.9, 5.6, 9.892], [-3.941, 5.841, 9.897], [-1.885, 7.152, 10.024], [-1.628, 1.864, 10.372], [-0.135, 5.328, 10.402], [-0.484, 3.342, 11.892], [1.48, 6.034, 11.981], [-6.54, 7.605, 12.077], [-2.169, 8.545, 12.102], [-4.377, 10.237, 12.162], [-4.059, 5.633, 12.332], [-2.417, 2.442, 13.146], [-4.387, 8.033, 13.287], [-6.33, 5.295, 13.299], [-0.407, 5.291, 13.303], [-0.392, 1.023, 13.325], [1.656, 3.898, 13.353], [-4.432, 3.707, 13.465], [-2.345, 6.657, 13.517], [-0.426, 3.154, 14.532], [-0.309, 7.326, 14.621], [-4.357, 10.223, 14.619], [-4.416, 5.972, 14.711], [-6.422, 7.383, 14.654], [-2.403, 8.798, 14.701], [-2.459, 4.538, 14.657], [1.704, 5.95, 14.705], [1.631, 3.833, 15.883], [-4.401, 8.096, 15.895], [-0.37, 1.009, 15.902], [-2.377, 2.41, 15.91], [-0.377, 5.237, 15.907], [-6.404, 5.255, 15.924], [-4.4, 3.807, 15.941], [-2.377, 6.667, 15.957], [-4.389, 10.216, 17.122], [-4.389, 5.956, 17.148], [-0.371, 7.368, 17.137], [-0.376, 3.126, 17.11], [-6.396, 7.381, 17.159], [-2.39, 8.796, 17.176], [-2.384, 4.535, 17.167], [1.632, 5.953, 17.165], [-6.4, 5.248, 18.415], [-2.384, 6.667, 18.426], [-2.382, 2.406, 18.405], [1.63, 3.828, 18.404], [-0.375, 0.994, 18.403], [-4.392, 8.089, 18.408], [-4.394, 3.826, 18.422], [-0.376, 5.247, 18.404], [1.631, 5.956, 19.666], [-6.397, 7.377, 19.654], [-2.386, 8.794, 19.668], [-2.385, 4.536, 19.662], [-0.376, 3.121, 19.653], [-4.394, 10.215, 19.661], [-4.395, 5.958, 19.669], [-0.375, 7.376, 19.665], [-0.378, 0.991, 20.904], [-4.391, 8.087, 20.914], [-4.392, 3.83, 20.916], [-0.378, 5.246, 20.908], [-2.381, 2.41, 20.907], [1.63, 3.829, 20.918], [-6.4, 5.248, 20.915], [-2.387, 6.666, 20.92], [-0.381, 7.376, 22.188], [-0.373, 3.124, 22.182], [-4.396, 10.212, 22.199], [-4.394, 5.96, 22.195], [-2.385, 4.54, 22.161], [1.623, 5.957, 22.164], [-6.399, 7.378, 22.16], [-2.383, 8.795, 22.159]]}}, {"contact_face": "(103)", "contact_strains_percent": [6.6, -3.3], "area_angstrom2": 45.6, "formula": "Ge56Ni44V11", "electron_barrier_eV": 0.57, "hole_barrier_eV": 0.08, "interface_energy_J_per_m2": 0.3, "k_mesh": [4, 4, 1], "largest_force_eV_per_angstrom": 0.052, "relaxation_settled": true, "thickest_mixed_layer_angstrom": 1.6, "contact_atoms": 55, "contact_atoms_over_3.6_angstrom_from_the_semiconductors": 26, "structure_from_the_learned_potential": {"lattice_angstrom": [[4.013, 5.676, 0.0], [-4.013, 5.676, 0.0], [1.943, -0.186, 40.641]], "species": ["Ni", "Ni", "Ni", "Ni", "Ni", "Ni", "V", "V", "Ni", "Ni", "Ni", "Ni", "Ni", "Ni", "Ge", "Ge", "Ge", "Ge", "Ni", "Ni", "Ge", "Ge", "Ge", "Ge", "Ge", "Ge", "Ge", "Ge", "Ge", "Ge", "Ge", "Ge", "Ge", "Ge", "Ge", "Ge", "Ge", "Ge", "Ge", "Ge", "Ge", "Ge", "Ge", "Ge", "Ge", "Ge", "Ge", "Ge", "Ge", "Ge", "Ge", "Ge", "Ge", "Ge", "Ge", "Ge", "Ge", "Ge", "Ge", "Ge", "Ge", "Ge", "Ge", "Ge", "Ge", "Ge", "Ge", "Ge", "Ge", "Ge", "Ge", "Ni", "Ni", "Ni", "Ni", "Ni", "Ni", "Ge", "V", "Ni", "Ni", "Ni", "Ni", "Ni", "Ni", "V", "V", "Ni", "Ni", "Ni", "Ni", "Ni", "Ni", "V", "V", "Ni", "Ni", "Ni", "Ni", "Ni", "Ni", "V", "V", "Ni", "Ni", "Ni", "Ni", "Ni", "Ni", "V", "V"], "cartesian_positions_angstrom": [[0.823, 8.533, -18.296], [2.842, 5.7, -18.276], [-1.258, 4.503, -17.822], [0.755, 1.662, -17.814], [-1.318, 8.988, -17.35], [0.698, 6.134, -17.327], [-1.414, 2.118, -16.898], [-3.406, 4.915, -16.866], [-1.488, 6.529, -16.373], [0.497, 3.726, -16.361], [0.48, 8.236, -15.721], [2.509, 5.367, -15.656], [0.328, 1.376, -15.377], [-1.66, 4.178, -15.334], [-1.787, 8.55, -15.049], [0.242, 5.645, -14.945], [2.311, 7.587, -14.3], [0.448, 10.694, -14.201], [-1.641, 6.499, -13.792], [0.32, 3.278, -13.664], [-0.54, 4.978, -12.338], [-2.018, 8.233, -12.196], [-1.871, 2.831, -12.011], [-0.031, 9.708, -12.013], [0.0, 5.762, -10.064], [0.039, 11.256, -10.068], [2.098, 7.056, -10.039], [-2.05, 7.122, -9.998], [-0.005, 4.294, -8.065], [-1.984, 2.826, -8.04], [0.003, 9.906, -8.023], [1.978, 2.856, -8.008], [-2.007, 7.095, -6.02], [2.007, 7.095, -6.02], [-4.013, 5.676, -6.02], [0.0, 5.676, -6.02], [0.0, 9.932, -4.013], [0.0, 4.257, -4.013], [-2.007, 8.514, -4.013], [-2.007, 2.838, -4.013], [-2.007, 7.095, -2.007], [2.007, 7.095, -2.007], [-4.013, 5.676, -2.007], [0.0, 5.676, -2.007], [0.0, 9.932, 0.0], [0.0, 4.257, 0.0], [-2.007, 8.514, 0.0], [-2.007, 2.838, 0.0], [-2.007, 7.095, 2.007], [2.007, 7.095, 2.007], [-4.013, 5.676, 2.007], [0.0, 5.676, 2.007], [0.0, 9.932, 4.013], [0.0, 4.257, 4.013], [-2.007, 8.514, 4.013], [-2.007, 2.838, 4.013], [-2.007, 7.095, 6.02], [2.007, 7.095, 6.02], [-4.013, 5.676, 6.02], [0.0, 5.676, 6.02], [2.012, 2.886, 7.967], [0.021, 9.91, 7.986], [-1.996, 2.835, 8.046], [-0.009, 4.313, 8.15], [-0.014, 0.091, 9.871], [-1.942, 7.063, 9.895], [1.925, 7.068, 10.046], [-0.005, 5.528, 10.423], [1.953, 3.088, 11.677], [-1.604, 2.545, 12.166], [-3.594, 5.262, 12.224], [0.104, 4.23, 12.413], [-1.554, 6.597, 12.49], [0.026, 8.623, 12.963], [2.194, 5.435, 12.969], [0.171, 1.665, 13.421], [-1.977, 4.373, 13.584], [0.119, 6.133, 14.025], [2.003, 3.216, 14.162], [1.959, 7.67, 14.468], [-0.066, 10.576, 14.606], [-0.156, 3.65, 14.971], [-2.138, 6.485, 14.972], [-0.199, 8.142, 15.503], [1.786, 5.298, 15.52], [-0.256, 1.294, 15.94], [-2.312, 4.071, 16.016], [1.654, 2.899, 16.504], [-0.364, 5.723, 16.485], [-0.447, 10.208, 16.961], [1.595, 7.378, 16.953], [-2.524, 6.176, 17.437], [-0.505, 3.331, 17.447], [1.42, 4.978, 17.951], [-0.57, 7.801, 17.938], [-0.646, 0.934, 18.433], [-2.658, 3.774, 18.441], [1.283, 2.57, 18.924], [-0.734, 5.409, 18.906], [-0.805, 9.88, 19.4], [1.207, 7.046, 19.401], [-0.872, 3.004, 19.892], [-2.885, 5.844, 19.894], [1.06, 4.649, 20.389], [-0.941, 7.48, 20.391], [2.995, 6.275, 20.881], [0.983, 9.119, 20.877], [0.907, 2.24, 21.354], [-1.103, 5.077, 21.354], [0.847, 6.718, 21.85], [-1.166, 9.559, 21.848]]}, "structure_relaxed_in_r2scan": {"lattice_angstrom": [[4.013, 5.676, 0.0], [-4.013, 5.676, 0.0], [1.96, -0.149, 40.64]], "species": ["Ni", "Ni", "Ni", "Ni", "Ni", "Ni", "V", "V", "Ni", "Ni", "Ni", "Ni", "Ni", "Ni", "Ge", "Ge", "Ge", "Ge", "Ni", "Ni", "Ge", "Ge", "Ge", "Ge", "Ge", "Ge", "Ge", "Ge", "Ge", "Ge", "Ge", "Ge", "Ge", "Ge", "Ge", "Ge", "Ge", "Ge", "Ge", "Ge", "Ge", "Ge", "Ge", "Ge", "Ge", "Ge", "Ge", "Ge", "Ge", "Ge", "Ge", "Ge", "Ge", "Ge", "Ge", "Ge", "Ge", "Ge", "Ge", "Ge", "Ge", "Ge", "Ge", "Ge", "Ge", "Ge", "Ge", "Ge", "Ge", "Ge", "Ge", "Ni", "Ni", "Ni", "Ni", "Ni", "Ni", "Ge", "V", "Ni", "Ni", "Ni", "Ni", "Ni", "Ni", "V", "V", "Ni", "Ni", "Ni", "Ni", "Ni", "Ni", "V", "V", "Ni", "Ni", "Ni", "Ni", "Ni", "Ni", "V", "V", "Ni", "Ni", "Ni", "Ni", "Ni", "Ni", "V", "V"], "cartesian_positions_angstrom": [[0.815, 8.507, -18.29], [2.83, 5.672, -18.274], [-1.268, 4.466, -17.833], [0.75, 1.632, -17.819], [-1.336, 8.968, -17.353], [0.68, 6.11, -17.341], [-1.416, 2.101, -16.911], [-3.419, 4.91, -16.878], [-1.512, 6.499, -16.375], [0.485, 3.699, -16.374], [0.484, 8.158, -15.713], [2.502, 5.368, -15.642], [0.324, 1.382, -15.368], [-1.686, 4.159, -15.369], [-1.774, 8.556, -15.054], [0.22, 5.613, -14.954], [2.324, 7.615, -14.288], [0.45, 10.692, -14.205], [-1.634, 6.505, -13.79], [0.34, 3.348, -13.677], [-0.499, 5.009, -12.297], [-2.01, 8.233, -12.196], [-1.876, 2.865, -11.987], [-0.036, 9.724, -11.991], [-0.001, 5.78, -10.024], [0.038, 11.271, -10.044], [2.098, 7.08, -10.018], [-2.056, 7.138, -9.983], [-0.003, 4.294, -8.044], [-1.982, 2.835, -8.024], [0.004, 9.911, -8.018], [1.983, 2.862, -7.995], [-2.007, 7.095, -6.02], [2.007, 7.095, -6.02], [-4.013, 5.676, -6.02], [0.0, 5.676, -6.02], [0.0, 9.932, -4.013], [0.0, 4.257, -4.013], [-2.007, 8.514, -4.013], [-2.007, 2.838, -4.013], [-2.007, 7.095, -2.007], [2.007, 7.095, -2.007], [-4.013, 5.676, -2.007], [0.0, 5.676, -2.007], [0.0, 9.932, 0.0], [0.0, 4.257, 0.0], [-2.007, 8.514, 0.0], [-2.007, 2.838, 0.0], [-2.007, 7.095, 2.007], [2.007, 7.095, 2.007], [-4.013, 5.676, 2.007], [0.0, 5.676, 2.007], [0.0, 9.932, 4.013], [0.0, 4.257, 4.013], [-2.007, 8.514, 4.013], [-2.007, 2.838, 4.013], [-2.007, 7.095, 6.02], [2.007, 7.095, 6.02], [-4.013, 5.676, 6.02], [0.0, 5.676, 6.02], [2.021, 2.898, 7.942], [0.018, 9.923, 7.976], [-2.006, 2.838, 8.034], [-0.013, 4.296, 8.134], [-0.014, 0.115, 9.865], [-1.946, 7.08, 9.853], [1.895, 7.063, 10.039], [-0.027, 5.515, 10.387], [1.961, 3.06, 11.68], [-1.579, 2.523, 12.174], [-3.597, 5.253, 12.22], [0.096, 4.22, 12.394], [-1.532, 6.532, 12.467], [-0.003, 8.598, 12.948], [2.186, 5.376, 12.964], [0.208, 1.676, 13.423], [-1.986, 4.334, 13.573], [0.122, 6.113, 14.032], [2.022, 3.226, 14.173], [1.976, 7.642, 14.476], [-0.058, 10.59, 14.595], [-0.165, 3.647, 14.969], [-2.129, 6.455, 14.95], [-0.199, 8.129, 15.489], [1.788, 5.29, 15.52], [-0.237, 1.282, 15.939], [-2.307, 4.068, 16.02], [1.648, 2.884, 16.5], [-0.349, 5.732, 16.488], [-0.452, 10.197, 16.941], [1.593, 7.371, 16.943], [-2.516, 6.174, 17.427], [-0.508, 3.324, 17.434], [1.424, 4.97, 17.955], [-0.564, 7.799, 17.932], [-0.639, 0.941, 18.419], [-2.652, 3.77, 18.432], [1.281, 2.572, 18.924], [-0.734, 5.41, 18.902], [-0.803, 9.874, 19.393], [1.21, 7.048, 19.386], [-0.867, 3.007, 19.884], [-2.881, 5.844, 19.881], [1.067, 4.659, 20.383], [-0.934, 7.486, 20.385], [3.001, 6.28, 20.87], [0.989, 9.124, 20.871], [0.912, 2.245, 21.359], [-1.101, 5.088, 21.354], [0.851, 6.736, 21.842], [-1.161, 9.575, 21.835]]}}, {"contact_face": "(001)", "contact_strains_percent": [-0.4, -6.1], "area_angstrom2": 68.3, "formula": "Ge78Ni70V18", "electron_barrier_eV": 0.37, "hole_barrier_eV": 0.29, "interface_energy_J_per_m2": 0.59, "rough_electron_barriers_at_the_semiconductors_upper_and_lower_faces_from_the_field_in_its_middle_eV": [0.3, 0.43], "k_mesh": [4, 4, 1], "largest_force_eV_per_angstrom": 0.077, "relaxation_settled": true, "thickest_mixed_layer_angstrom": 0.5, "contact_atoms": 88, "contact_atoms_over_3.6_angstrom_from_the_semiconductors": 49, "structure_from_the_learned_potential": {"lattice_angstrom": [[4.013, 5.676, 0.0], [-8.027, 5.676, 0.0], [4.122, -0.042, 39.116]], "species": ["V", "V", "Ni", "V", "Ni", "V", "V", "V", "Ni", "Ni", "Ni", "Ni", "Ni", "Ni", "Ni", "Ni", "Ni", "Ni", "Ni", "Ni", "Ni", "Ni", "Ni", "Ni", "Ge", "Ge", "Ge", "Ge", "Ge", "Ge", "Ni", "Ni", "Ge", "Ge", "Ge", "Ge", "Ge", "Ge", "Ge", "Ge", "Ge", "Ge", "Ge", "Ge", "Ge", "Ge", "Ge", "Ge", "Ge", "Ge", "Ge", "Ge", "Ge", "Ge", "Ge", "Ge", "Ge", "Ge", "Ge", "Ge", "Ge", "Ge", "Ge", "Ge", "Ge", "Ge", "Ge", "Ge", "Ge", "Ge", "Ge", "Ge", "Ge", "Ge", "Ge", "Ge", "Ge", "Ge", "Ge", "Ge", "Ge", "Ge", "Ge", "Ge", "Ge", "Ge", "Ge", "Ge", "Ge", "Ge", "Ge", "Ge", "Ge", "Ge", "Ge", "Ge", "Ge", "Ge", "Ni", "Ni", "Ge", "Ge", "Ge", "Ge", "Ge", "Ge", "Ni", "Ni", "Ni", "Ni", "Ni", "Ni", "Ni", "Ni", "Ni", "Ni", "Ni", "Ni", "Ni", "Ni", "Ni", "Ni", "V", "V", "Ni", "Ni", "V", "V", "V", "V", "Ni", "Ni", "Ni", "Ni", "Ni", "Ni", "Ni", "Ni", "Ni", "Ni", "Ni", "Ni", "Ni", "Ni", "Ni", "Ni", "Ni", "Ni", "V", "V", "V", "V", "V", "V", "Ni", "Ni", "Ni", "Ni", "Ni", "Ni", "Ni", "Ni", "Ni", "Ni", "Ni", "Ni"], "cartesian_positions_angstrom": [[-2.78, 4.065, -15.89], [-5.467, 5.961, -15.873], [-3.112, 6.444, -15.876], [-3.468, 8.802, -15.868], [-1.119, 9.258, -15.876], [-0.757, 6.893, -15.868], [1.898, 5.019, -15.831], [-0.106, 2.164, -15.829], [-0.413, 4.529, -15.834], [1.571, 7.378, -15.818], [-5.816, 8.336, -15.817], [-3.789, 11.15, -15.806], [-4.117, 5.013, -14.159], [-2.107, 7.847, -14.101], [-1.755, 5.487, -14.073], [-4.472, 7.383, -14.043], [-1.442, 3.145, -14.019], [0.194, 8.343, -14.021], [-2.407, 10.163, -14.003], [2.907, 6.434, -13.984], [-6.797, 6.877, -13.981], [-4.804, 9.719, -13.977], [0.568, 5.974, -13.968], [0.878, 3.592, -13.955], [-3.047, 6.52, -12.481], [-3.774, 11.045, -12.381], [-2.41, 1.834, -12.376], [-5.836, 8.306, -12.316], [-0.487, 4.561, -12.301], [-1.215, 9.019, -12.19], [-2.999, 4.202, -12.029], [-5.27, 5.729, -12.014], [-1.922, 7.268, -10.142], [-3.807, 5.532, -10.089], [-5.93, 7.125, -10.08], [-0.094, 5.604, -10.046], [0.0, 0.135, -9.992], [1.902, 7.023, -9.995], [-3.983, 9.961, -8.053], [-5.977, 8.534, -8.046], [-2.003, 8.527, -8.034], [-2.056, 2.826, -8.025], [-0.032, 4.213, -8.032], [-4.027, 4.257, -8.002], [-2.007, 7.095, -6.02], [-6.02, 7.095, -6.02], [2.007, 7.095, -6.02], [-4.013, 5.676, -6.02], [-8.027, 5.676, -6.02], [0.0, 5.676, -6.02], [-4.013, 4.257, -4.013], [-4.013, 9.932, -4.013], [0.0, 4.257, -4.013], [-2.007, 8.514, -4.013], [-6.02, 8.514, -4.013], [-2.007, 2.838, -4.013], [-2.007, 7.095, -2.007], [-6.02, 7.095, -2.007], [2.007, 7.095, -2.007], [-4.013, 5.676, -2.007], [-8.027, 5.676, -2.007], [0.0, 5.676, -2.007], [-4.013, 4.257, 0.0], [-4.013, 9.932, 0.0], [0.0, 4.257, 0.0], [-2.007, 8.514, 0.0], [-6.02, 8.514, 0.0], [-2.007, 2.838, 0.0], [-2.007, 7.095, 2.007], [-6.02, 7.095, 2.007], [2.007, 7.095, 2.007], [-4.013, 5.676, 2.007], [-8.027, 5.676, 2.007], [0.0, 5.676, 2.007], [-4.013, 4.257, 4.013], [-4.013, 9.932, 4.013], [0.0, 4.257, 4.013], [-2.007, 8.514, 4.013], [-6.02, 8.514, 4.013], [-2.007, 2.838, 4.013], [-2.007, 7.095, 6.02], [-6.02, 7.095, 6.02], [2.007, 7.095, 6.02], [-4.013, 5.676, 6.02], [-8.027, 5.676, 6.02], [0.0, 5.676, 6.02], [-4.053, 9.864, 7.996], [-1.967, 8.581, 7.994], [-0.024, 4.257, 8.032], [-1.988, 2.834, 8.031], [-3.956, 4.288, 8.056], [1.948, 2.808, 8.055], [-0.045, 5.726, 9.992], [2.055, 7.034, 9.989], [-3.961, 5.788, 10.02], [-6.067, 6.984, 10.018], [-1.996, 7.273, 10.06], [-4.014, 11.17, 10.063], [-0.798, 1.308, 12.031], [-1.203, 5.804, 12.037], [-0.999, 3.554, 12.373], [-1.716, 8.301, 12.367], [-4.299, 10.156, 12.368], [-6.342, 7.435, 12.416], [-3.686, 5.342, 12.417], [1.007, 6.394, 12.494], [-5.344, 8.775, 14.024], [-4.685, 4.006, 14.025], [-2.687, 6.855, 14.029], [-7.342, 5.926, 14.03], [-3.008, 9.228, 14.041], [-5.014, 6.39, 14.032], [-0.354, 7.342, 14.081], [2.365, 5.44, 14.081], [0.322, 2.62, 14.086], [-2.324, 4.485, 14.088], [0.023, 4.958, 14.144], [-2.024, 2.149, 14.145], [-6.339, 7.336, 15.871], [-3.689, 5.445, 15.871], [-1.684, 8.292, 15.874], [-4.331, 10.164, 15.874], [-6.02, 4.978, 15.89], [-4.01, 7.8, 15.89], [1.005, 6.39, 15.906], [-1.0, 3.552, 15.912], [1.348, 4.022, 15.914], [-1.343, 5.923, 15.913], [-0.66, 1.179, 15.913], [-3.351, 3.082, 15.915], [-5.343, 8.749, 17.725], [-2.679, 6.864, 17.721], [0.002, 4.971, 17.731], [-7.351, 5.913, 17.722], [-4.686, 4.028, 17.725], [-2.005, 2.131, 17.731], [2.35, 5.44, 17.751], [-3.008, 9.227, 17.746], [-0.34, 7.338, 17.75], [0.342, 2.6, 17.752], [-5.015, 6.389, 17.745], [-2.345, 4.502, 17.752], [1.345, 4.022, 19.579], [-4.01, 7.807, 19.582], [-1.341, 5.92, 19.58], [-0.661, 1.184, 19.58], [-6.017, 4.971, 19.581], [-3.348, 3.082, 19.58], [-1.003, 3.551, 19.58], [-6.347, 7.331, 19.583], [-3.683, 5.446, 19.584], [1.004, 6.39, 19.581], [-4.341, 10.17, 19.582], [-1.676, 8.283, 19.582], [0.343, 2.599, 21.406], [-5.013, 6.386, 21.427], [-2.349, 4.5, 21.409], [2.352, 5.437, 21.408], [-3.006, 9.224, 21.417], [-0.343, 7.341, 21.411], [-0.0, 4.971, 21.424], [-5.341, 8.746, 21.437], [-2.681, 6.864, 21.441], [-2.006, 2.131, 21.426], [-7.347, 5.911, 21.439], [-4.688, 4.028, 21.443]]}, "structure_relaxed_in_r2scan": {"lattice_angstrom": [[4.013, 5.676, 0.0], [-8.027, 5.676, 0.0], [4.119, -0.039, 39.118]], "species": ["V", "V", "Ni", "V", "Ni", "V", "V", "V", "Ni", "Ni", "Ni", "Ni", "Ni", "Ni", "Ni", "Ni", "Ni", "Ni", "Ni", "Ni", "Ni", "Ni", "Ni", "Ni", "Ge", "Ge", "Ge", "Ge", "Ge", "Ge", "Ni", "Ni", "Ge", "Ge", "Ge", "Ge", "Ge", "Ge", "Ge", "Ge", "Ge", "Ge", "Ge", "Ge", "Ge", "Ge", "Ge", "Ge", "Ge", "Ge", "Ge", "Ge", "Ge", "Ge", "Ge", "Ge", "Ge", "Ge", "Ge", "Ge", "Ge", "Ge", "Ge", "Ge", "Ge", "Ge", "Ge", "Ge", "Ge", "Ge", "Ge", "Ge", "Ge", "Ge", "Ge", "Ge", "Ge", "Ge", "Ge", "Ge", "Ge", "Ge", "Ge", "Ge", "Ge", "Ge", "Ge", "Ge", "Ge", "Ge", "Ge", "Ge", "Ge", "Ge", "Ge", "Ge", "Ge", "Ge", "Ni", "Ni", "Ge", "Ge", "Ge", "Ge", "Ge", "Ge", "Ni", "Ni", "Ni", "Ni", "Ni", "Ni", "Ni", "Ni", "Ni", "Ni", "Ni", "Ni", "Ni", "Ni", "Ni", "Ni", "V", "V", "Ni", "Ni", "V", "V", "V", "V", "Ni", "Ni", "Ni", "Ni", "Ni", "Ni", "Ni", "Ni", "Ni", "Ni", "Ni", "Ni", "Ni", "Ni", "Ni", "Ni", "Ni", "Ni", "V", "V", "V", "V", "V", "V", "Ni", "Ni", "Ni", "Ni", "Ni", "Ni", "Ni", "Ni", "Ni", "Ni", "Ni", "Ni"], "cartesian_positions_angstrom": [[-2.783, 4.073, -15.896], [-5.455, 5.956, -15.882], [-3.104, 6.445, -15.858], [-3.464, 8.796, -15.869], [-1.118, 9.257, -15.862], [-0.754, 6.893, -15.871], [1.906, 5.022, -15.831], [-0.107, 2.16, -15.824], [-0.404, 4.526, -15.802], [1.578, 7.377, -15.784], [-5.82, 8.336, -15.78], [-3.789, 11.148, -15.775], [-4.113, 5.011, -14.13], [-2.102, 7.847, -14.1], [-1.763, 5.496, -14.068], [-4.459, 7.367, -14.041], [-1.439, 3.153, -14.004], [0.203, 8.348, -14.022], [-2.4, 10.171, -14.005], [2.911, 6.432, -13.967], [-6.788, 6.873, -13.972], [-4.8, 9.711, -13.963], [0.568, 5.98, -13.956], [0.881, 3.594, -13.927], [-3.028, 6.532, -12.455], [-3.77, 11.04, -12.368], [-2.41, 1.828, -12.369], [-5.816, 8.279, -12.31], [-0.492, 4.598, -12.296], [-1.209, 9.042, -12.233], [-3.007, 4.204, -11.961], [-5.254, 5.746, -11.977], [-1.98, 7.233, -10.09], [-3.822, 5.556, -10.024], [-5.92, 7.114, -10.048], [-0.118, 5.618, -10.03], [0.003, 0.14, -9.976], [1.894, 7.028, -9.975], [-3.988, 9.956, -8.04], [-5.984, 8.534, -8.035], [-2.009, 8.523, -8.014], [-2.057, 2.835, -8.012], [-0.028, 4.214, -8.028], [-4.041, 4.246, -7.976], [-2.007, 7.095, -6.02], [-6.02, 7.095, -6.02], [2.007, 7.095, -6.02], [-4.013, 5.676, -6.02], [-8.027, 5.676, -6.02], [0.0, 5.676, -6.02], [-4.013, 4.257, -4.013], [-4.013, 9.932, -4.013], [0.0, 4.257, -4.013], [-2.007, 8.514, -4.013], [-6.02, 8.514, -4.013], [-2.007, 2.838, -4.013], [-2.007, 7.095, -2.007], [-6.02, 7.095, -2.007], [2.007, 7.095, -2.007], [-4.013, 5.676, -2.007], [-8.027, 5.676, -2.007], [0.0, 5.676, -2.007], [-4.013, 4.257, 0.0], [-4.013, 9.932, 0.0], [0.0, 4.257, 0.0], [-2.007, 8.514, 0.0], [-6.02, 8.514, 0.0], [-2.007, 2.838, 0.0], [-2.007, 7.095, 2.007], [-6.02, 7.095, 2.007], [2.007, 7.095, 2.007], [-4.013, 5.676, 2.007], [-8.027, 5.676, 2.007], [0.0, 5.676, 2.007], [-4.013, 4.257, 4.013], [-4.013, 9.932, 4.013], [0.0, 4.257, 4.013], [-2.007, 8.514, 4.013], [-6.02, 8.514, 4.013], [-2.007, 2.838, 4.013], [-2.007, 7.095, 6.02], [-6.02, 7.095, 6.02], [2.007, 7.095, 6.02], [-4.013, 5.676, 6.02], [-8.027, 5.676, 6.02], [0.0, 5.676, 6.02], [-4.051, 9.866, 7.992], [-1.968, 8.58, 7.992], [-0.025, 4.258, 8.01], [-1.982, 2.837, 8.01], [-3.956, 4.281, 8.044], [1.95, 2.815, 8.043], [-0.032, 5.731, 9.949], [2.043, 7.038, 9.949], [-3.957, 5.786, 10.003], [-6.072, 6.987, 10.003], [-1.983, 7.258, 10.042], [-4.031, 11.189, 10.042], [-0.808, 1.306, 11.985], [-1.192, 5.8, 11.986], [-0.999, 3.553, 12.333], [-1.702, 8.264, 12.366], [-4.312, 10.191, 12.368], [-6.346, 7.44, 12.405], [-3.68, 5.337, 12.405], [1.007, 6.391, 12.482], [-5.341, 8.782, 14.002], [-4.685, 3.996, 14.002], [-2.68, 6.844, 14.022], [-7.348, 5.936, 14.023], [-3.006, 9.228, 14.012], [-5.014, 6.389, 14.015], [-0.344, 7.329, 14.084], [2.357, 5.45, 14.084], [0.312, 2.628, 14.069], [-2.312, 4.476, 14.069], [0.014, 4.96, 14.131], [-2.014, 2.143, 14.131], [-6.336, 7.342, 15.826], [-3.691, 5.436, 15.827], [-1.689, 8.296, 15.838], [-4.325, 10.159, 15.838], [-6.015, 4.981, 15.88], [-4.012, 7.798, 15.879], [1.006, 6.389, 15.889], [-1.0, 3.552, 15.896], [1.345, 4.028, 15.904], [-1.342, 5.921, 15.923], [-0.659, 1.183, 15.924], [-3.345, 3.074, 15.904], [-5.342, 8.75, 17.711], [-2.682, 6.866, 17.709], [0.005, 4.97, 17.728], [-7.345, 5.912, 17.709], [-4.685, 4.028, 17.71], [-2.007, 2.134, 17.729], [2.354, 5.439, 17.739], [-3.007, 9.227, 17.728], [-0.342, 7.34, 17.739], [0.344, 2.6, 17.741], [-5.014, 6.389, 17.72], [-2.345, 4.503, 17.74], [1.349, 4.02, 19.577], [-4.011, 7.807, 19.581], [-1.343, 5.922, 19.578], [-0.658, 1.181, 19.581], [-6.015, 4.97, 19.58], [-3.35, 3.086, 19.58], [-1.001, 3.549, 19.578], [-6.34, 7.329, 19.58], [-3.686, 5.45, 19.581], [1.006, 6.392, 19.58], [-4.337, 10.168, 19.58], [-1.677, 8.284, 19.58], [0.345, 2.6, 21.415], [-5.012, 6.388, 21.444], [-2.349, 4.504, 21.417], [2.356, 5.437, 21.417], [-3.006, 9.225, 21.433], [-0.345, 7.343, 21.423], [0.001, 4.972, 21.423], [-5.338, 8.747, 21.446], [-2.682, 6.865, 21.45], [-2.006, 2.133, 21.426], [-7.343, 5.912, 21.45], [-4.689, 4.029, 21.456]]}}], "notes_on_the_results": {"notes": ["at hole barriers under 0.02 eV the Fermi level is inside r²SCAN's own valence band, whose holes may hold the barrier up", "in 3 of its 4 cells the two crystals have mixed, so the interface isn't abrupt: the barrier there is that of the mixed layer found, and not of the contact's own crystal and face, and the interface energy includes the heat of that reaction, as far as this thin cell and short search let it go", "the search could add or remove atoms at the chemical potentials given, as if from a reservoir, and the interface energy includes what that gained; had the two crystals been their only source, with pure elements left over, the same cells would give 0.72 J/m², or less if those elements reacted in turn"]}, "run_times": ["structure search with the learned potential PET-MAD, 5 runs (111 to 264 atoms): 410 to 1,178 s each on 16 vCPUs (AMD EPYC, Intel Xeon).", "r²SCAN relaxation in our DFT code (264 atoms): 296 s on 60 vCPUs (AMD EPYC).", "r²SCAN single point in our DFT code (264 atoms): 1,798 s on 60 vCPUs (AMD EPYC).", "r²SCAN relaxation in our DFT code, 3 runs (111 to 167 atoms): 125 to 510 s each on 16 vCPUs (AMD EPYC, Intel Xeon).", "r²SCAN single point in our DFT code, 2 runs (166 to 167 atoms): 203 to 223 s each on 60 vCPUs (AMD EPYC, Intel Xeon).", "r²SCAN single point in our DFT code (111 atoms): 129 s on 16 vCPUs (AMD EPYC)."]}